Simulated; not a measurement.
{"formula": "CuCrO2", "space_group": "R-3m", "property": "the electronic and static permittivities, Born charges and optical vibrations at Γ", "method": {"name": "the dielectric response, starting from the crystal as relaxed in r²SCAN+U (U = 1 eV on Cr)", "program": "our DFT code", "run_in": "r²SCAN+U, with HSE06's ε∞", "by_quantity": ["birefringence: HSE06, on the structure from r²SCAN+U, of the electrons alone, at long wavelengths; in size", "electronic permittivity: HSE06, on the structure from r²SCAN+U", "refractive index: HSE06, on the structure from r²SCAN+U, of the electrons alone, at long wavelengths"], "in_general": "Perturbation theory gives the electronic permittivity and, except in most magnets, the Born charges. Where it can't take the ground state's functional, another stands in. Harmonic vibrations give the ions' part. Against measurements, r²SCAN's electronic permittivity was typically 5% off (HSE06's 2%), at worst 31% high or 66% low, and the top frequency 3%. Across 120 crystals, r²SCAN's static permittivity was typically 4% off below 20, and 21% above. Our DFT code gives the electrons' response and force constants. A repeat uses VASP. Our own scripts take slopes where runs give only forces or Berry phases, impose symmetry and sum rules, find the modes, and apply Gonze and Lee's formulas."}, "caution": "Some of these results are doubtful; see the notes after them.", "values": {"electronic_permittivity": "5.64 (in HSE06, on the structure from r²SCAN+U)", "static_permittivity": 8.5, "refractive_index": "2.375 (in HSE06, on the structure from r²SCAN+U)", "birefringence": "0.269 (in HSE06, on the structure from r²SCAN+U)", "lowest_optical_vibration_at_Γ_in_cm⁻¹": "145 (in r²SCAN+U)", "highest_vibration_at_Γ_without_the_longitudinal_shift_in_cm⁻¹": "703 (in r²SCAN+U)", "highest_vibration_at_Γ_with_the_longitudinal_shift_in_cm⁻¹": 771}, "structure": {"cell": {"a": 2.972, "c": 17.095}, "sites": [["Cu", "3a", 0, 0, 0], ["Cr", "3b", 0, 0, 0.5], ["O", "6c", 0, 0, 0.1074]], "relaxed_in": "r²SCAN+U (U = 1 eV on Cr)", "starting_structure": "a measured one from the Crystallography Open Database"}, "notes_on_the_results": {"notes": ["Our DFT code calculated the vibrations at Γ and the Born charges in r²SCAN+U, from the forces and the Berry phases with atoms moved, for the relaxed crystal, in its magnetic order and averaged over that order's domains. Perturbation theory here doesn't take that functional with spin, so the electronic permittivity is HSE06's, on the same structure. The field's k-mesh was a little too coarse. So the response is corrected by half of the change that PBEsol+U shows from that mesh to a converged one, since HSE06's electronic permittivity changed by about that share in our tests. Uncorrected, its mean is 5.54. In our tests HSE06's electronic permittivity was 5% below the measured one in MnO, and 7 to 25% below PBEsol+U's in four oxides.", "Electronic permittivity ε∞, with the ions held: 6.06 in the plane of a and b and 4.80 along c, with a mean of 5.64. Well below the gap and above the vibrations, the mean gives a refractive index of 2.375, and the birefringence is 0.269, with the lower index for a field along c.", "Born charges in e, as means over directions: Cu +0.87 (principal values +0.58, +0.58 and +1.47), Cr +3.14 (principal values +2.08, +3.67 and +3.67), O −2.01 (principal values −2.12, −2.12 and −1.77).", "Static permittivity, with the ions free and the cell held: 9.72 in the plane of a and b and 6.03 along c, with a mean of 8.49. Of the 2.85 that the ions add to the mean, 2.44 comes from the vibration at 505 cm⁻¹ (kinetic energy 68% O and 32% Cr) and 0.40 from that at 690 cm⁻¹ (78% O and 12% Cr). The polar vibrations' mean frequency, weighted by what each adds and taken over inverse squares, is 522 cm⁻¹.", "Optical vibrations at Γ, without the longitudinal shift, in cm⁻¹: 145* (×2), 380*, 457 (×2), 505* (×2), 690*, 703. Those marked * are infrared-active. The lowest one's kinetic energy is 56% Cu, 33% Cr and 11% O, and the highest one's 100% O. With the field that a long polar wave brings, the highest frequency in any direction is 771 cm⁻¹, and that vibration's kinetic energy is 78% O and 13% Cr.", "For comparison, the crystal was relaxed again and calculated wholly in PBEsol, with a U of 2.8 eV on Cr. Its volume there is 0.8% smaller. That gives a mean electronic permittivity of 7.62 and a static one of 10.3, with the lowest vibration at 144 cm⁻¹."], "on_the_method": {"caveats": ["Our DFT code calculated the vibrations at Γ and the Born charges in r²SCAN+U, from the forces and the Berry phases with atoms moved, for the relaxed crystal, in its magnetic order and averaged over that order's domains. Perturbation theory here doesn't take that functional with spin, so the electronic permittivity is HSE06's, on the same structure. The field's k-mesh was a little too coarse. So the response is corrected by half of the change that PBEsol+U shows from that mesh to a converged one, since HSE06's electronic permittivity changed by about that share in our tests. Uncorrected, its mean is 5.54. In our tests HSE06's electronic permittivity was 5% below the measured one in MnO, and 7 to 25% below PBEsol+U's in four oxides."]}}, "run_times": {"this_calculation": ["Our DFT code, r²SCAN+U finite-difference Γ-point phonons with their ground state (8 atoms, 168 k-points, spin-polarised): 4.3 min on 16 vCPUs (AMD EPYC).", "Our DFT code, r²SCAN+U single point with Berry-phase polarisation, 5 runs (8 atoms, 300 k-points, spin-polarised): 26 to 51 s each on 4 vCPUs (AMD EPYC), summing to 3.8 min.", "Our DFT code, r²SCAN+U single point with Berry-phase polarisation, 4 runs (8 atoms, 300 k-points, spin-polarised): 26 to 56 s each on 16 vCPUs, summing to 2.8 min.", "Our DFT code, HSE06 single point (8 atoms, 50 k-points, spin-polarised): 31 s on 16 vCPUs (AMD EPYC).", "Our DFT code, HSE06 DFPT permittivity and Born charges with their ground state (8 atoms, 50 k-points, spin-polarised): 9.6 min on 16 vCPUs (Intel Xeon).", "Our DFT code, PBEsol+U single point, 3 runs (8 atoms, spin-polarised): from 3 s (100 k-points) to 12 s (420 k-points) on 4 vCPUs (AMD EPYC), summing to 26 s.", "Our DFT code, PBEsol+U single point with band energies, 2 runs (8 atoms, 420 k-points, bands at 210 k-points, spin-polarised): 6 to 14 s each on 16 vCPUs.", "Our DFT code, PBEsol+U single point with band energies, 4 runs (8 atoms, 420 k-points, spin-polarised): from 8 s (bands at 11 k-points) to 14 s (bands at 42 k-points) on 4 vCPUs (AMD EPYC), summing to 41 s.", "Our DFT code, PBEsol+U DFPT permittivity and Born charges with their ground state (8 atoms, 50 k-points, spin-polarised): 48 s on 4 vCPUs (AMD EPYC).", "Our DFT code, PBEsol+U DFPT permittivity and Born charges with their ground state (8 atoms, 168 k-points, 448-point k-mesh for the field's response in a reduced basis, 1,344-point k-mesh for the sum of the electric susceptibility, spin-polarised): 2.7 min on 16 vCPUs (Intel Xeon).", "Our DFT code, PBEsol+U relaxation (8 atoms, 100 k-points, spin-polarised, 5 steps): 29 s on 4 vCPUs (Intel Xeon).", "Our DFT code, PBEsol+U DFPT Γ-point phonons, permittivity and Born charges with their ground state (8 atoms, 168 k-points, 448-point k-mesh for the field's response in a reduced basis, 1,344-point k-mesh for the sum of the electric susceptibility, spin-polarised): 4.5 min on 16 vCPUs (Intel Xeon).", "Together these used 7.0 vCPU-hours."]}}